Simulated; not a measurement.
{"subject": "Diffusion of one Pt adatom at a close-packed step of Au(100)", "series": ["Adatoms at a close-packed step of Au(100), in which the adatom changes", "Pt adatoms at a close-packed step of metals' fcc (100) faces, in which the substrate's metal changes"], "substrate": "The cell has Au₈₀ and one adatom, in 11.60 × 13.29 Å at 84°, and is 24.1 Å high. It was cut from the fcc crystal (a = 4.101 Å in r²SCAN+rVV10), with close-packed rows along x, and its lowest 40 atoms are held. The slab is the vicinal (9 1 1) face, whose straight steps have no kinks and lie only four or five rows apart. The clean slab was relaxed in each semilocal method, also from one random shake, which found nothing lower by over 0.02 eV. No other reconstruction was tried, whatever the real face does.", "method": {"r²SCAN+rVV10": "Plane-wave PAW in the DFT code, with a cutoff of 570 eV (the middle of a smooth one), 3 × 3 k-points centred on Γ, Gaussian smearing of 0.15 eV extrapolated to zero, and a dipole correction. Sites and saddles were run without spin, unless a test of each found a lower magnetic state. Each site and saddle is converged to 0.03 eV/Å on DFT's own forces, and each saddle's DFT curvature along its path is negative or nearly zero, unless a doubt says otherwise. Forces had an SCF tolerance of 1e-6 eV an atom, which is looser than the default. Each energy had the default, and the program's search for lower electronic states.", "PBEsol": "Converged in the same way at its own lattice constant (-0.4%), with a cutoff of 420 eV. Its points began at r²SCAN+rVV10's, and it had no search of its own for other sites or paths.", "RPBE": "Converged in the same way at its own lattice constant (+2.4%), with a cutoff of 420 eV. Its points began at r²SCAN+rVV10's, and it had no search of its own for other sites or paths.", "search": "The learned potential PET-MAD-S v1.6.0, corrected to this case's 36 r²SCAN+rVV10 points, proposed the structures. From 19 unlike places it found 4 sites and traced 6 paths between sites, and 1 exchange with one surface atom, of which DFT followed the lowest if it came within about 0.6 eV of the hops. Every energy here is DFT's, but which sites a saddle joins, and the stability of each point in other directions, rest on that corrected potential.", "left_out": "The energies have no zero-point or thermal part, and no spin–orbit coupling. The cell is neutral, and the surface has no defects but those named."}, "known_errors": ["Against 5 measured barriers along steps, r²SCAN+rVV10's median error is 35% (0.27 eV), and against 10 measured Ehrlich–Schwoebel barriers it is 0.15 eV (120% of their mean size), with 0.68 eV the worst. PBEsol's are 39% and 136%, and RPBE's 30% and 98%. Always guessing the median measured value would err by 18% and 0.05 eV (44%), so both miss our marks. It was noticed afterwards that one measured descent probably counts from a trap at the step's brink. Counted so, r²SCAN+rVV10's median error falls to 0.10 eV (85%), which still misses. Real steps have kinks, at which descent can be easier. On flat faces, mostly of metals, r²SCAN+rVV10's barriers have a median error of 26% against 87 measurements, which misses our mark of 20%.", "Against 26 measured adsorption energies of metal atoms, nearly all on metals, r²SCAN+rVV10's median error is 26% (0.53 eV; always guessing the measured median gives 15%), and it binds too strongly in 21. That misses our mark of 10%.", "A harder search from other starts, begun on another potential, was made for 7 random cases of this sort (1 slower one had not ended, and may do worse). It changed none of 27 barriers by over 0.03 eV, and 1 more had a value in only one of the searches. Rearranged structures are only met by chance, and it met one over 0.1 eV below the usual search's lowest in none of those cases.", "In 4 random cases at steps, one more layer with a finer k-mesh and more vacuum changed barriers by a mean of 0.02 eV (4% of their mean size) and at most 0.05 eV, and adsorption energies by a mean of 0.01 eV (1% or less of their mean size) and at most 0.01 eV. It changed one case's Ehrlich–Schwoebel barriers by more, from +0.09 to -0.06 eV by a hop, and from -0.07 to -0.16 by exchange. Wider terraces weren't tried. "], "meanings": "An adsorption energy is from the clean slab and the free atom, and is negative where the atom binds. The terrace's hop runs along the step, between the first and second rows behind the edge's own. A barrier for descending counts from the lowest site at the brink, or from the terrace's if the brink has none. An Ehrlich–Schwoebel barrier is the descent's saddle less that of the terrace's hop. In an exchange the adatom takes the place of an atom of the edge, and pushes it out to the step's foot. Exchange on the terrace and along the foot isn't covered, though on some (100) faces it is the terrace's easier move.", "doubts": ["Some of these results are doubtful; see the notes after them."], "energies_eV": {"barrier for hopping on the terrace": {"r²SCAN+rVV10": 1.214, "PBEsol": 1.255, "RPBE": 1.036}, "barrier for hopping along the step's foot": {"r²SCAN+rVV10": 0.679, "PBEsol": 0.718, "RPBE": 0.576}, "barrier for descending by a hop": {"r²SCAN+rVV10": 1.531, "PBEsol": 1.543, "RPBE": 1.211}, "Ehrlich–Schwoebel barrier, by a hop": {"r²SCAN+rVV10": 0.237, "PBEsol": 0.206, "RPBE": 0.092}, "barrier for descending by exchange": {"r²SCAN+rVV10": 0.297, "PBEsol": 0.377, "RPBE": 0.23}, "Ehrlich–Schwoebel barrier, by exchange": {"r²SCAN+rVV10": -0.997, "PBEsol": -0.96, "RPBE": -0.889}, "energy at the step's foot, from the terrace": {"r²SCAN+rVV10": -0.274, "PBEsol": -0.263, "RPBE": -0.133}, "adsorption energy at the step's foot": {"r²SCAN+rVV10": -5.087, "PBEsol": -5.346, "RPBE": -3.936}, "adsorption energy in the rearranged structure": {"r²SCAN+rVV10": -5.447}}, "agreement_between_methods": ["The barrier for hopping along the step's foot spans 0.142 eV among these 3 methods, or 22% of their mean size.", "The adsorption energy at the step's foot spans 1.410 eV among these 3 methods, or 29% of their mean size.", "Of descent by a hop and descent by exchange, descent by exchange is lower in r²SCAN+rVV10, PBEsol and RPBE.", "They agree on the sign of each energy that more than one of them gives."], "rates_per_second": {"about": "At 25, 100, 250 and 400 °C, for crossing one copy of that saddle from the site that its barrier counts from, by transition-state theory with no tunnelling or recrossing. Every method takes r²SCAN+rVV10's prefactors, which treat the adatom alone, on a held slab, as a quantum harmonic oscillator. The prefactors haven't been checked against measurements, and an error of 0.1 eV in a barrier changes a rate 49-fold at 25 °C and 5.6-fold at 400 °C.", "hopping on the terrace": {"prefactor": "2.4e12, 2.4e12, 2.4e12, 2.4e12 (from vibrations of 3.0, 3.2 and 3.3 THz at the site, and 3.4 and 4.0 THz across the saddle)", "r²SCAN+rVV10": "7.3e-9, 9.7e-5, 4.9e0, 2.0e3", "PBEsol": "1.5e-9, 2.7e-5, 2.0e0, 9.7e2", "RPBE": "7.5e-6, 2.5e-2, 2.5e2, 4.2e4", "fastest_over_slowest": "5.0e3, 9.1e2, 1.3e2, 44"}, "hopping along the step's foot": {"prefactor": "3.1e12, 3.1e12, 3.1e12, 3.1e12 (from vibrations of 3.0, 3.1 and 3.4 THz at the site, and 2.6 and 3.9 THz across the saddle)", "r²SCAN+rVV10": "1.0e1, 2.1e3, 9.0e5, 2.6e7", "PBEsol": "2.3e0, 6.3e2, 3.8e5, 1.3e7", "RPBE": "5.7e2, 5.2e4, 8.8e6, 1.5e8", "fastest_over_slowest": "2.5e2, 83, 23, 12"}, "descending by a hop": {"prefactor": "2.5e12, 2.5e12, 2.5e12, 2.5e12 (from vibrations of 3.1, 3.2 and 3.4 THz at the site, and 3.3 and 4.0 THz across the saddle)", "r²SCAN+rVV10": "3.3e-14, 5.2e-9, 4.4e-3, 8.5e0", "PBEsol": "2.0e-14, 3.6e-9, 3.4e-3, 6.9e0", "RPBE": "8.4e-9, 1.1e-4, 5.3e0, 2.1e3", "fastest_over_slowest": "4.1e5, 3.0e4, 1.6e3, 3.1e2"}, "descending by exchange": {"prefactor": "2.4e12, 2.4e12, 2.4e12, 2.4e12 (assumed to be that for hopping on the terrace, so these rates may be tenfold off or more)", "r²SCAN+rVV10": "2.3e7, 2.4e8, 3.3e9, 1.4e10", "PBEsol": "1.0e6, 2.0e7, 5.6e8, 3.6e9", "RPBE": "3.1e8, 1.9e9, 1.5e10, 4.6e10", "fastest_over_slowest": "3.1e2, 97, 26, 13"}}, "sites_and_saddles_in_r²SCAN+rVV10": {"terrace site": {"nearest_neighbours_A": "4 Au at 2.63", "distance_beyond_the_edge's_row_A": -4.24, "height_over_the_edge's_row_A": 1.6, "most_displaced_atom_of_the_slab": "Au, by 0.19 Å", "adatom's_Bader_charge_e": -0.16, "adatom's_Hirshfeld_moment_muB": 0.0, "change_in_the_work_function_eV": -0.01, "atoms_around_the_adatom_A": "Pt 0.00 0.00 0.00; Au 1.60 1.70 -1.21; Au -1.59 1.71 -1.21; Au -1.57 -1.32 -1.65; Au 1.57 -1.33 -1.64; Au 0.00 0.50 -3.40"}, "saddle on the terrace": {"energy_over_the_terrace_site_eV": 1.214, "nearest_neighbours_A": "2 Au at 2.52", "distance_beyond_the_edge's_row_A": -4.22, "height_over_the_edge's_row_A": 1.96, "most_displaced_atom_of_the_slab": "Au, by 0.30 Å", "adatom's_Bader_charge_e": -0.16, "adatom's_Hirshfeld_moment_muB": 0.0, "change_in_the_work_function_eV": -0.04, "adatom's_rough_share_of_the_motion_along_the_path": 0.89, "atoms_around_the_adatom_A": "Pt 0.00 0.00 0.00; Au 0.00 1.92 -1.62; Au 0.00 -1.43 -2.08; Au 2.89 1.60 -1.56; Au -2.89 1.62 -1.56; Au -2.88 -1.18 -1.97; Au 2.90 -1.20 -1.97; Au -1.42 0.54 -3.79; Au 1.43 0.54 -3.79"}, "site at the brink": {"energy_over_the_terrace_site_eV": -0.08, "nearest_neighbours_A": "4 Au at 2.63", "distance_beyond_the_edge's_row_A": -1.36, "height_over_the_edge's_row_A": 1.52, "most_displaced_atom_of_the_slab": "Au, by 0.19 Å", "adatom's_Bader_charge_e": -0.17, "adatom's_Hirshfeld_moment_muB": 0.0, "change_in_the_work_function_eV": 0.0, "atoms_around_the_adatom_A": "Pt 0.00 0.00 0.00; Au -1.57 -1.37 -1.60; Au 1.59 -1.36 -1.59; Au 1.58 1.70 -1.24; Au -1.57 1.71 -1.24; Au 0.01 0.53 -3.35"}, "saddle of the descent by a hop": {"energy_over_the_terrace_site_eV": 1.451, "nearest_neighbours_A": "2 Au at 2.51", "distance_beyond_the_edge's_row_A": 0.57, "height_over_the_edge's_row_A": 1.83, "most_displaced_atom_of_the_slab": "Au, by 0.23 Å", "adatom's_Bader_charge_e": -0.16, "adatom's_Hirshfeld_moment_muB": 0.0, "change_in_the_work_function_eV": 0.0, "adatom's_rough_share_of_the_motion_along_the_path": 0.93, "atoms_around_the_adatom_A": "Pt 0.00 0.00 0.00; Au 1.68 -0.29 -1.85; Au -1.68 -0.30 -1.85; Au 0.00 1.63 -3.28; Au 1.45 -3.13 -2.22; Au -1.45 -3.14 -2.22; Au 0.00 -1.27 -3.97"}, "saddle of the descent by exchange": {"energy_over_the_terrace_site_eV": 0.217, "nearest_neighbours_A": "1 Au at 2.58, 1 Au at 2.60, 1 Au at 2.62, 1 Au at 2.67, 1 Au at 2.76, 1 Au at 2.93", "distance_beyond_the_edge's_row_A": -1.08, "height_over_the_edge's_row_A": 0.44, "most_displaced_atom_of_the_slab": "Au, by 1.38 Å, with its neighbours 1 Pt at 2.58, 1 Au at 2.64, 1 Au at 2.78, 1 Au at 2.81 Å", "adatom's_Bader_charge_e": -0.13, "adatom's_Hirshfeld_moment_muB": 0.0, "change_in_the_work_function_eV": 0.04, "adatom's_rough_share_of_the_motion_along_the_path": 0.24, "atoms_around_the_adatom_A": "Pt 0.00 0.00 0.00; Au -1.12 2.30 0.32; Au -1.14 -2.31 -0.35; Au 0.83 0.11 -2.48; Au 2.43 1.08 -0.17; Au 2.06 -1.75 -0.54; Au -1.99 0.06 -2.15; Au 0.76 2.91 -1.68; Au -3.63 1.22 -0.22; Au 0.66 -2.83 -2.74; Au -3.81 -1.68 -0.55"}, "site at the step's foot": {"energy_over_the_terrace_site_eV": -0.274, "nearest_neighbours_A": "1 Au at 2.63, 1 Au at 2.64, 2 Au at 2.69, 1 Au at 2.78", "distance_beyond_the_edge's_row_A": 2.9, "height_over_the_edge's_row_A": -0.31, "most_displaced_atom_of_the_slab": "Au, by 0.30 Å", "adatom's_Bader_charge_e": -0.15, "adatom's_Hirshfeld_moment_muB": 0.0, "change_in_the_work_function_eV": 0.03, "atoms_around_the_adatom_A": "Pt 0.00 0.00 0.00; Au 1.61 -1.06 -1.80; Au -1.62 -1.06 -1.79; Au -1.52 1.87 -1.19; Au 1.49 1.89 -1.19; Au -0.01 -2.78 -0.09; Au -0.01 0.64 -3.52; Au 2.93 -2.94 -0.11; Au -2.94 -2.94 -0.11"}, "saddle along the step's foot": {"energy_over_the_terrace_site_eV": 0.405, "nearest_neighbours_A": "1 Au at 2.54, 2 Au at 2.74, 1 Au at 2.75", "distance_beyond_the_edge's_row_A": 2.44, "height_over_the_edge's_row_A": 0.18, "most_displaced_atom_of_the_slab": "Au, by 0.51 Å", "adatom's_Bader_charge_e": -0.14, "adatom's_Hirshfeld_moment_muB": 0.0, "change_in_the_work_function_eV": 0.01, "adatom's_rough_share_of_the_motion_along_the_path": 0.65, "atoms_around_the_adatom_A": "Pt 0.00 0.00 0.00; Au 0.00 -0.59 -2.47; Au 1.46 -2.26 -0.48; Au -1.46 -2.27 -0.49; Au -0.01 2.30 -1.50; Au 2.92 -0.34 -1.93; Au -2.93 -0.36 -1.95; Au -2.90 2.41 -1.66; Au 2.88 2.43 -1.66"}, "rearranged structure": {"energy_over_the_terrace_site_eV": -0.635, "nearest_neighbours_A": "1 Au at 2.73, 1 Au at 2.78, 1 Au at 2.79, 1 Au at 2.81, 1 Au at 2.84, 1 Au at 2.85, 1 Au at 2.86, 1 Au at 2.91, 1 Au at 2.95", "distance_beyond_the_edge's_row_A": 4.51, "height_over_the_edge's_row_A": -2.0, "most_displaced_atom_of_the_slab": "Au, by 2.66 Å, with its neighbours 1 Au at 2.70, 1 Au at 2.73, 1 Pt at 2.73, 1 Au at 2.74, 1 Au at 2.88 Å", "adatom's_Bader_charge_e": -0.12, "adatom's_Hirshfeld_moment_muB": 0.0, "change_in_the_work_function_eV": 0.0, "atoms_around_the_adatom_A": "Pt 0.00 0.00 0.00; Au -1.39 -1.77 1.55; Au 1.44 1.66 -1.71; Au -1.46 1.65 -1.71; Au -0.01 2.75 0.55; Au -1.46 -1.23 -2.11; Au 2.85 0.00 0.13; Au 1.48 -1.20 -2.14; Au 0.18 -2.89 -0.34; Au -2.94 0.04 0.20; Au 0.01 0.55 -3.95; Au 2.90 2.79 0.54; Au 2.98 -2.79 -0.12; Au -2.91 2.82 0.56; Au -3.03 -2.88 -0.31"}}, "clean_surface": {"work_function_eV": {"r²SCAN+rVV10": 5.13, "PBEsol": 5.18, "RPBE": 4.89}}, "free_atom": {"moment_muB": {"r²SCAN+rVV10": 2.0, "PBEsol": 2.0, "RPBE": 2.0}, "has_fractional_occupations_in": ["PBEsol"]}, "notes_on_the_results": {"doubts": ["The search in r²SCAN+rVV10 ended with a site or path that DFT hadn't converged and that might change a barrier.", "The search met a structure in which the atom has gone beneath the surface, or displaced or reacted with its atoms, and which is 0.36 eV lower in r²SCAN+rVV10. So any barriers are those of a metastable adatom, and the barrier to that structure, which wasn't calculated, may be lower."]}, "run_times": ["r²SCAN+rVV10 relaxation of a bulk metal in the DFT code (1 atoms): 8 s on 8 vCPUs (AMD EPYC).", "r²SCAN+rVV10 relaxation of a clean slab (80 atoms): 1,035 s on 16 vCPUs (AMD EPYC 9755).", "search for sites and paths on the learned potential PET-MAD-S v1.6.0 (81 atoms): 416 s on 8 vCPUs (AMD EPYC).", "r²SCAN+rVV10 single points that steer the search in the DFT code, 7 runs (81 atoms): 14 to 37 s each on one H100.", "search for sites and paths on the learned potential PET-MAD-S v1.6.0, corrected to the DFT points so far, 3 runs (81 atoms): 163 to 439 s each on 8 vCPUs (Intel Xeon).", "r²SCAN+rVV10 points that settle a minimum, and its search for lower states, in the DFT code, 4 runs (81 atoms): 50 to 66 s each on one H100.", "r²SCAN+rVV10 points that settle a saddle, and its search for lower states, in the DFT code, 5 runs (81 atoms): 62 to 80 s each on one H100.", "r²SCAN+rVV10 single point of a clean slab, with the search for lower states, in the DFT code (80 atoms): 41 s on one H100.", "r²SCAN+rVV10 states of a free atom in the DFT code (1 atoms): 323 s on 8 vCPUs (AMD EPYC).", "r²SCAN+rVV10 single points for the adatom's vibrations in the DFT code, 6 runs (81 atoms): 31 to 42 s each on one H100.", "PBEsol relaxation of a bulk metal in the DFT code (1 atoms): 7 s on 8 vCPUs (AMD EPYC).", "PBEsol relaxation of a clean slab, 2 runs (80 atoms): 87 to 817 s each on 16 vCPUs (Intel Xeon 6975P-C, Intel Xeon Platinum 8488C).", "PBEsol single point of a clean slab, with the search for lower states, in the DFT code (80 atoms): 424 s on 16 vCPUs (Intel Xeon 6975P-C).", "PBEsol states of a free atom in the DFT code (1 atoms): 16 s on 8 vCPUs (AMD EPYC).", "PBEsol points that settle a minimum, and its search for lower states, in the DFT code, 3 runs (81 atoms): 29 to 32 s each on one H100.", "PBEsol points that settle a saddle, and its search for lower states, in the DFT code, 4 runs (81 atoms): 31 to 46 s each on one H100.", "RPBE relaxation of a bulk metal in the DFT code (1 atoms): 7 s on 8 vCPUs (AMD EPYC).", "RPBE relaxation of a clean slab, 2 runs (80 atoms): 122 to 603 s each on 16 vCPUs (AMD EPYC 9755).", "RPBE single point of a clean slab, with the search for lower states, in the DFT code (80 atoms): 672 s on 16 vCPUs (AMD EPYC 9755).", "RPBE states of a free atom in the DFT code (1 atoms): 24 s on 8 vCPUs (AMD EPYC).", "RPBE points that settle a minimum, and its search for lower states, in the DFT code, 3 runs (81 atoms): 28 to 34 s each on one H100.", "RPBE points that settle a saddle, and its search for lower states, in the DFT code, 4 runs (81 atoms): 33 to 45 s each on one H100."]}